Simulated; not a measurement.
{"formula": "Sc4Se3S", "space_group": "Cmmm", "property": "phonon-limited electrical resistivity", "method": {"name": "Harmonic phonons and their coupling to the electrons by linear response in r²SCAN, without spin–orbit coupling, and then the Boltzmann equation, whose result our own script scales to the converged plasma energy", "program": "dft", "known_error": "In our tests it gave 0.35 to 1.6 times the measured resistivities of 37 compounds, and typically 0.85 times."}, "notes": ["Se and S are ordered here on sites with like surroundings, over which a real sample may mix them at random. The resistivity is the ordered model's. Scattering by disorder is left out, and can far outweigh the phonons', so the disordered alloy's may be many times higher.", "The mesh of phonons stands for a supercell 11 Å wide. The electrons' smearing of 0.4 eV, with which the phonons were calculated, can hide a weak charge-density wave. For the sums over the Fermi surface, the phonons and their coupling were interpolated onto a much denser mesh.", "The resistivity that is given without an axis is the inverse of the conductivity's mean over directions, the mean free path is a mean too, and the plasma energy a root mean square.", "Spin fluctuations are left out, and if they are strong here they would add to the resistivity.", "In our tests on 20 superconductors, λ in r²SCAN was typically 1.5 times the value inferred from experiment."], "caution": "Some of these results are doubtful; see the notes after them.", "structure": {"cell": {"a": 7.668, "b": 10.813, "c": 3.807}, "sites": [["Sc", "4g", 0.2251, 0, 0], ["Sc", "4j", 0, 0.2347, 0.5], ["Se", "2c", 0.5, 0, 0.5], ["Se", "4e", 0.25, 0.25, 0], ["S", "2d", 0, 0, 0.5]], "relaxed_in": "r²SCAN", "starting_structure": "a calculated one from the Alexandria database"}, "values": {"resistivity_300K_microohm_cm": 61, "resistivity_by_axis_300K_microohm_cm": {"a": 84, "b": 61, "c": 47}, "resistivity_rise_300K_percent_per_K": 0.36, "resistivity_77K_microohm_cm": 10, "resistivity_of_8nm_wire_along_best_of_three_axes_300K_microohm_cm": 61, "current_weighted_mean_free_path_300K_nm": 3.1, "drude_lifetime_300K_fs": 6.3, "electronic_thermal_conductivity_by_wiedemann_franz_300K_W_per_m_K": 12, "plasma_energy_eV": 3.6, "plasma_energy_by_axis_eV": {"a": 2.9, "b": 3.4, "c": 4.3}, "root_mean_square_fermi_speed_1e6_m_per_s": 0.44, "states_of_both_spins_at_fermi_level_per_eV_per_atom": 0.5, "electron_phonon_coupling_lambda": 0.56, "transport_electron_phonon_coupling": 0.71, "phonon_energy_below_which_half_of_the_transport_coupling_lies_meV": 14, "phonon_energy_below_which_half_of_the_resistivity_at_77K_lies_meV": 12}, "ground_state": {"method": "r²SCAN", "program": "dft", "energy_above_hull_meV_per_atom": 36, "magnetic_order": "none"}, "notes_on_the_results": {"notes": ["In μΩ cm, the resistivity is 1207 times the transport coupling, λ_tr, over the square of the plasma energy in eV, times 0.96 for how fully 300 K excites the phonons, and times 0.95 for the rest: the current favours the states that scatter least, and the bands change within kT of the Fermi level. The rise with temperature and the value at 77 K are by Ziman's formula, which at 77 K lay 10 to 80% above the full Boltzmann equation in our tests.", "The wire is a square one along c, the best of three directions at right angles, whose walls scatter every electron diffusely. Wires in other directions may differ: in our two tests on cubic metals, they gave up to 7% more in NiAl, and about twice as much in ReO₃.", "The mean free path isn't scaled to the converged plasma energy, and its convergence with the mesh for the Fermi surface wasn't checked. With an eighth of the points on the mesh for the Fermi surface, the resistivity comes out 4% lower, and changes by up to 5% along single directions, and the wire's differs by 7%. That is usually mostly the coarser mesh's own error, and no error bar. The full mesh's density of states is within 3% of the converged one. The phonons' own mesh wasn't refined. At q = (0, 0, 0.5), q = (0, 1, 0.5) and q = (0.5, 0.5, 0.5) in the reciprocal axes of the cell that is given, where a distortion would double the primitive cell, the phonons are merely interpolated, so an instability there could be missed."]}, "run_times": {"this_property": ["r²SCAN single point, 2 runs (8 atoms): 10 s (54 k-points) and 22 s (600 k-points) on 4 vCPUs (Intel Xeon).", "r²SCAN relaxation (8 atoms, 240 k-points, 2 steps): 22 s on 4 vCPUs (Intel Xeon Platinum 8488C).", "r²SCAN DFPT electron–phonon coupling with its ground state, Boltzmann resistivity and Eliashberg equations (8 atoms, 324 k-points, 12-point q-mesh, 6,144-point fine k- and q-mesh): 35 min on 60 vCPUs (AMD EPYC).", "Together these used 35 vCPU-hours."]}}